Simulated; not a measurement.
{"material": "amorphous SiO₂/largely crystalline HfO₂ with an oxide layer of Gd, at 10.9×10¹⁴ cations/cm²", "family": "thinner and thicker dipole layers between amorphous silica and largely crystalline hafnia", "design": {"dopant": "Gd", "codopant": null, "share": 50, "cations": 12}, "added_cations_1e14_per_cm2": {"Gd": 10.88}, "method": "Learned potentials made this structure. NEP89 quenched the two films, and PET-MAD relaxed them, and then, with every mass set to 25 u, melted the middle of the stack at 5000 K, held it at 3200 K for 4.5 ps, cooled it to 1400 K in 9 ps and then to 100 K, and relaxed it. r²SCAN in VASP at 420 eV (PAW, Γ point, dipole correction) then relaxed it for up to 12 steps, towards 0.12 eV/Å. Atoms tagged 0 stayed where the potentials put them, and those tagged 2 moved as one body. A threshold shift is the vacuum step of a blank, which is the same stack with a layer of HfO₂, less this stack's. The learned potential is poor for open 4f shells, so it melted Y in place of Gd, and only the DFT relaxation tells the two apart. There Gd is trivalent, with its 4f electrons held in the core, so their levels are left out of the gap. Our DFT code has no PAW file of Eu, Gd or Yb with 4f in the core, so VASP calculated these cells. The undoped ones are our DFT code's. The blank's layer has as many cations as this one. What HSE06 adds to the blank is taken from a blank with eight. No cell was tested for whether bonds still join the silica to the hafnia.", "check_against_measurements": "At this dose the method failed its check. With La, Al and Y, mean shifts from the blank were 0.37 V off, where predicting no shift gives 0.29, though the three came out in the measured order. From the stack with no layer, which wasn't the check's zero, they were 0.20 V off. The measured values were interpolated or scaled from other doses, and the other elements and quantities are unchecked at this one. Measured with Gd alone, in other stacks: about −0.35 V from a cap of unknown dose, though +0.11 V without the gate's silicon overlayer (Caraveo-Frescas et al., Applied Physics Letters, 2012).", "limits": "There is no silicon channel, gate metal or fixed charge, and the layer was put at the interface by hand. The potentials have no explicit long-range electrostatics. PET-MAD's energies favour large dipoles more than r²SCAN's do, so it probably exaggerates differences between layers. The slab's free faces can set its gap. The melt's height is fixed by an assumed volume for each oxide, which the added thickness mostly repeats.", "note": "This is one small glass. Its step scatters from glass to glass by 0.6 to 1.2 V, depending on the layer, so only the mean of many is a prediction. A state's shares are of its weight inside VASP's PAW spheres, and another division would give other shares.", "zero_of_the_shifts": "The blank only adds HfO₂ to HfO₂, which should shift nothing, yet its vacuum step lies 0.41 ± 0.05 V from that of the stack with no layer, for an unknown cause. So the zero of these shifts is unsure by about that much, and those from the blank were mostly more negative than the measured ones.", "threshold_shift_of_all_cells_V": {"mean": -0.701, "standard_error": 0.078, "cells": 128, "mean_from_the_stack_with_no_layer": -0.291}, "r2SCAN": {"vacuum_step_hafnia_less_silica_eV": -0.753, "slab_gap_eV": 4.026, "highest_filled_state_shares": {"Si": 0.0, "O": 0.95, "Hf": 0.05, "Gd": 0.0}, "lowest_empty_state_shares": {"Si": 0.02, "O": 0.23, "Hf": 0.13, "Gd": 0.63}, "threshold_shift_V": -1.24, "largest_force_left_eV_per_angstrom": 0.395, "dopants": {"Gd": {"effective_coordination_number": 5.45, "oxygen_bond_angstrom": 2.283, "share_of_its_oxygens_on_Si": 0.45, "share_of_its_oxygens_on_Hf": 0.55}}, "Si_O_Si_bridges": 39, "oxygens_on_one_Si": 18, "O_O_bonds": 0}, "structure_from_the_learned_potentials": {"cell_angstrom": [10.5, 10.5, 30.0], "elements": "Si Si Si O O Si O Si O O O O O Si O Si O Si O O O Si O O Si O O O O O Si Si Si O Si Si O Si O O O O Si O Si O O O O O Si Si O O O Si Si O O O Si O O Si O O O O O O O O O O Hf O Hf Hf Hf O O Hf O O O O O O Hf Hf O Hf Hf O O Hf Hf O O Hf Hf Hf O O O Hf O Hf O Hf Hf O O O O O Hf O O Hf O O O O O O O O O O Hf O O O O O Hf O O Hf O O O Hf O Gd O O O O O O Gd O O O Gd O Gd O O Gd Gd Gd O O Gd Gd O O Gd Gd O Gd", "tags": "011111111000010101011101111100100011001111100111110000000001000010010111211122221121122112212122121221212111221211121122111121211211222121222221111111111111111111111111111111", "positions_angstrom": [[6.223, 4.49, 6.382], [5.102, 4.303, 8.98], [8.697, 2.611, 10.777], [1.901, 0.445, 13.01], [8.7, 6.172, 12.554], [2.455, 5.389, 9.509], [0.199, 7.44, 10.956], [8.232, 2.096, 15.329], [0.984, 5.019, 8.986], [4.187, 0.811, 5.731], [7.568, 8.087, 5.833], [6.368, 3.982, 7.91], [7.666, 4.291, 5.634], [9.998, 7.285, 12.447], [9.73, 7.758, 7.314], [5.156, 2.105, 11.308], [4.166, 2.169, 7.926], [5.696, 9.246, 11.717], [9.373, 4.705, 7.568], [9.403, 1.815, 12.011], [4.185, 2.548, 12.541], [2.646, 9.595, 12.529], [4.89, 8.663, 6.186], [9.699, 1.512, 14.745], [7.431, 5.45, 11.721], [7.438, 6.532, 10.469], [5.257, 7.995, 10.783], [6.859, 9.886, 10.666], [3.679, 10.112, 8.025], [10.27, 10.38, 7.042], [7.401, 0.07, 9.263], [9.988, 9.17, 8.056], [6.169, 7.696, 6.642], [6.127, 0.39, 8.207], [6.137, 7.128, 9.699], [2.827, 0.215, 16.408], [9.416, 6.224, 5.285], [9.2, 7.764, 5.78], [7.876, 3.938, 11.262], [2.684, 5.0, 11.038], [0.283, 6.591, 13.713], [2.449, 8.428, 13.644], [1.423, 8.149, 10.023], [8.571, 9.499, 8.733], [10.389, 3.931, 8.581], [5.267, 5.83, 9.469], [9.891, 3.253, 9.919], [7.974, 1.523, 9.763], [3.517, 4.529, 8.562], [2.153, 9.156, 11.046], [9.216, 4.729, 5.938], [3.746, 9.859, 6.405], [6.428, 7.874, 8.266], [5.076, 3.48, 5.776], [2.205, 9.547, 5.864], [0.645, 10.102, 5.709], [0.906, 2.618, 6.039], [0.977, 9.071, 8.676], [0.717, 1.18, 5.237], [5.33, 3.39, 10.314], [3.995, 2.358, 6.305], [5.842, 6.102, 6.344], [2.51, 2.918, 5.913], [4.596, 0.791, 8.688], [4.489, 0.998, 10.27], [0.59, 2.769, 7.659], [10.373, 3.712, 5.362], [2.434, 7.033, 9.428], [10.183, 8.895, 5.014], [6.118, 5.342, 12.655], [6.373, 1.459, 12.159], [1.808, 6.928, 16.005], [9.96, 4.688, 23.164], [6.917, 8.671, 19.046], [4.791, 5.056, 19.413], [10.138, 6.006, 19.327], [1.211, 0.553, 23.457], [6.46, 8.461, 24.554], [2.956, 3.214, 24.556], [6.46, 9.935, 23.165], [2.956, 6.14, 19.338], [10.034, 2.148, 20.793], [6.46, 1.962, 22.972], [1.173, 0.739, 21.284], [8.27, 8.581, 21.203], [4.708, 1.918, 24.929], [1.21, 1.923, 24.929], [3.115, 8.964, 19.189], [6.523, 1.959, 20.845], [9.96, 3.216, 24.557], [2.961, 9.938, 23.171], [10.018, 7.406, 20.804], [6.457, 3.213, 24.556], [1.247, 6.027, 21.325], [1.21, 7.171, 24.93], [9.963, 8.466, 24.558], [4.996, 9.557, 18.768], [2.96, 1.965, 22.971], [3.972, 0.544, 17.605], [4.71, 0.551, 23.456], [4.708, 5.799, 23.45], [8.302, 10.007, 19.736], [6.463, 7.211, 22.967], [4.794, 6.06, 21.275], [8.206, 1.918, 24.928], [1.81, 4.992, 15.551], [6.482, 0.594, 19.339], [2.746, 1.995, 20.824], [8.211, 7.168, 24.923], [1.209, 5.804, 23.454], [6.601, 7.411, 20.851], [1.206, 4.365, 24.983], [8.316, 3.152, 20.99], [6.119, 3.605, 19.838], [4.617, 1.195, 21.235], [4.708, 4.359, 24.978], [1.294, 4.839, 19.665], [4.619, 2.505, 15.727], [9.966, 1.967, 22.973], [2.961, 8.463, 24.556], [8.454, 2.278, 16.91], [3.756, 10.14, 15.217], [9.636, 8.79, 13.012], [8.254, 0.738, 21.345], [8.208, 4.36, 24.979], [8.222, 6.028, 21.276], [9.962, 9.938, 23.17], [4.688, 4.4, 17.505], [10.442, 4.294, 15.722], [6.459, 4.685, 23.164], [3.044, 7.58, 20.781], [1.222, 3.366, 21.101], [4.711, 7.166, 24.923], [2.959, 7.215, 22.97], [9.971, 7.217, 22.97], [2.03, 1.568, 18.901], [8.209, 5.8, 23.452], [4.942, 8.592, 20.711], [2.957, 4.687, 23.168], [8.21, 0.549, 23.457], [4.712, 9.608, 24.981], [8.209, 9.61, 24.982], [1.212, 9.613, 24.986], [3.493, 2.69, 17.544], [7.215, 0.895, 14.813], [5.707, 4.387, 15.564], [2.103, 1.678, 16.176], [6.517, 9.16, 13.089], [1.954, 4.049, 17.378], [4.285, 9.914, 12.328], [5.207, 8.377, 17.087], [1.623, 9.675, 16.749], [7.324, 7.549, 17.207], [9.756, 8.709, 19.12], [2.018, 3.931, 13.855], [3.952, 5.649, 14.842], [0.096, 2.419, 17.274], [9.066, 7.613, 15.862], [1.144, 9.92, 19.168], [6.533, 6.189, 19.127], [1.233, 8.504, 20.894], [5.081, 1.043, 14.13], [8.239, 4.674, 19.52], [0.418, 8.389, 15.084], [3.419, 3.519, 19.626], [10.194, 3.499, 19.113], [0.781, 2.178, 13.393], [3.849, 4.731, 12.7], [9.794, 0.866, 19.168], [7.694, 3.505, 14.679], [3.708, 7.82, 15.431], [8.193, 0.081, 12.946], [7.225, 5.657, 16.333], [8.897, 5.536, 14.886]]}, "structure_after_r2SCAN": {"cell_angstrom": [10.5, 10.5, 30.0], "elements": "Si Si Si O O Si O Si O O O O O Si O Si O Si O O O Si O O Si O O O O O Si Si Si O Si Si O Si O O O O Si O Si O O O O O Si Si O O O Si Si O O O Si O O Si O O O O O O O O O O Hf O Hf Hf Hf O O Hf O O O O O O Hf Hf O Hf Hf O O Hf Hf O O Hf Hf Hf O O O Hf O Hf O Hf Hf O O O O O Hf O O Hf O O O O O O O O O O Hf O O O O O Hf O O Hf O O O Hf O Gd O O O O O O Gd O O O Gd O Gd O O Gd Gd Gd O O Gd Gd O O Gd Gd O Gd", "tags": "011111111000010101011101111100100011001111100111110000000001000010010111211122221121122112212122121221212111221211121122111121211211222121222221111111111111111111111111111111", "positions_angstrom": [[6.223, 4.49, 6.382], [5.139, 4.336, 8.962], [8.754, 2.604, 10.75], [1.964, 0.431, 12.757], [9.108, 6.088, 12.321], [2.504, 5.43, 9.302], [0.527, 7.363, 10.821], [8.576, 2.163, 15.153], [1.031, 5.04, 8.815], [4.187, 0.811, 5.731], [7.568, 8.087, 5.833], [6.368, 3.982, 7.91], [7.666, 4.291, 5.634], [10.375, 7.216, 12.303], [9.73, 7.758, 7.314], [5.26, 2.102, 11.258], [4.166, 2.169, 7.926], [5.848, 9.268, 11.688], [9.373, 4.705, 7.568], [9.483, 1.83, 11.969], [4.373, 2.563, 12.526], [2.832, 9.648, 12.32], [4.89, 8.663, 6.186], [10.045, 1.429, 14.716], [7.706, 5.488, 11.634], [7.595, 6.584, 10.408], [5.397, 7.969, 10.829], [6.949, 9.907, 10.622], [3.679, 10.112, 8.025], [10.27, 10.38, 7.042], [7.437, 0.106, 9.221], [9.988, 9.17, 8.056], [6.169, 7.696, 6.642], [6.127, 0.39, 8.207], [6.234, 7.125, 9.706], [3.108, 0.438, 16.044], [9.416, 6.224, 5.285], [9.2, 7.764, 5.78], [7.906, 3.953, 11.116], [2.713, 5.054, 10.828], [0.686, 6.543, 13.568], [2.652, 8.443, 13.382], [1.637, 8.153, 9.872], [8.571, 9.499, 8.733], [10.389, 3.931, 8.581], [5.362, 5.802, 9.598], [9.979, 3.294, 9.953], [8.07, 1.551, 9.661], [3.63, 4.613, 8.396], [2.458, 9.157, 10.817], [9.216, 4.729, 5.938], [3.746, 9.859, 6.405], [6.428, 7.874, 8.266], [5.076, 3.48, 5.776], [2.205, 9.547, 5.864], [0.645, 10.102, 5.709], [0.906, 2.618, 6.039], [0.977, 9.071, 8.676], [0.717, 1.18, 5.237], [5.311, 3.433, 10.307], [3.995, 2.358, 6.305], [5.842, 6.102, 6.344], [2.51, 2.918, 5.913], [4.596, 0.791, 8.688], [4.519, 1.03, 10.253], [0.59, 2.769, 7.659], [10.373, 3.712, 5.362], [2.586, 7.062, 9.146], [10.183, 8.895, 5.014], [6.507, 5.47, 12.721], [6.576, 1.513, 11.986], [2.136, 7.139, 15.8], [10.42, 4.872, 22.57], [7.328, 8.883, 18.57], [5.213, 5.27, 18.88], [10.598, 6.205, 18.707], [1.671, 0.737, 22.863], [6.92, 8.645, 23.96], [3.416, 3.398, 23.962], [6.92, 10.119, 22.57], [3.392, 6.337, 18.796], [10.461, 2.382, 20.256], [6.92, 2.146, 22.377], [1.633, 0.948, 20.722], [8.714, 8.78, 20.682], [5.168, 2.102, 24.335], [1.67, 2.107, 24.335], [3.548, 9.148, 18.667], [6.967, 2.173, 20.264], [10.42, 3.4, 23.962], [3.421, 10.122, 22.576], [10.434, 7.551, 20.229], [6.917, 3.397, 23.962], [1.672, 6.197, 20.746], [1.67, 7.355, 24.336], [10.423, 8.65, 23.964], [5.418, 9.793, 18.322], [3.42, 2.149, 22.376], [4.322, 0.761, 17.162], [5.17, 0.735, 22.862], [5.168, 5.983, 22.855], [8.732, 10.192, 19.229], [6.923, 7.395, 22.373], [5.224, 6.251, 20.724], [8.666, 2.102, 24.333], [2.084, 5.261, 15.057], [6.937, 0.787, 18.794], [3.18, 2.22, 20.277], [8.671, 7.352, 24.329], [1.669, 5.988, 22.859], [7.054, 7.605, 20.316], [1.666, 4.549, 24.388], [8.726, 3.351, 20.365], [6.509, 3.78, 19.228], [5.055, 1.38, 20.627], [5.168, 4.543, 24.383], [1.721, 5.037, 19.101], [5.096, 2.686, 15.429], [10.426, 2.151, 22.378], [3.421, 8.647, 23.962], [8.758, 2.602, 16.692], [3.946, 10.206, 14.882], [9.947, 8.716, 12.811], [8.69, 0.951, 20.787], [8.668, 4.544, 24.384], [8.678, 6.221, 20.654], [10.422, 10.122, 22.575], [5.006, 4.709, 16.977], [10.847, 4.209, 15.21], [6.919, 4.869, 22.57], [3.473, 7.758, 20.233], [1.672, 3.564, 20.558], [5.171, 7.35, 24.328], [3.419, 7.399, 22.375], [10.431, 7.401, 22.376], [2.408, 1.838, 18.355], [8.669, 5.984, 22.857], [5.371, 8.774, 20.19], [3.417, 4.871, 22.573], [8.67, 0.733, 22.862], [5.172, 9.792, 24.387], [8.669, 9.794, 24.388], [1.672, 9.797, 24.392], [3.862, 2.977, 17.072], [7.583, 0.912, 14.714], [6.099, 4.569, 15.045], [2.517, 1.914, 15.609], [6.678, 9.201, 13.063], [2.321, 4.292, 16.87], [4.47, 9.991, 12.219], [5.6, 8.613, 16.653], [1.795, 10.05, 16.418], [7.648, 7.677, 16.779], [10.159, 8.886, 18.599], [2.356, 4.088, 13.468], [4.158, 5.795, 14.44], [0.521, 2.458, 16.87], [9.352, 7.692, 15.43], [1.552, 10.112, 18.749], [6.913, 6.41, 18.619], [1.662, 8.65, 20.399], [5.446, 1.064, 14.02], [8.633, 4.799, 18.768], [0.742, 8.579, 14.894], [3.856, 3.73, 19.103], [10.651, 3.702, 18.617], [1.09, 2.301, 13.351], [4.108, 4.813, 12.34], [10.208, 1.068, 18.666], [8.083, 3.483, 14.308], [4.044, 7.932, 15.141], [8.511, -0.009, 12.854], [7.682, 5.581, 16.189], [9.246, 5.508, 14.622]]}, "run_times": ["melt and quench of 2 cells with the learned potential PET-MAD, 64 runs (174 atoms): 2,160 to 6,438 s each on 4 vCPUs (AMD EPYC, Intel Xeon).", "r²SCAN relaxation in VASP, 128 runs (174 atoms): 1,332 to 7,507 s each on 16 vCPUs (AMD EPYC, Intel Xeon).", "HSE06 single point in VASP, 4 runs (174 atoms): 1,498 to 1,744 s each on 16 vCPUs (AMD EPYC)."]}